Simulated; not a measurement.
{"formula": "Ni3Ga2Al", "space_group": "P-3m1", "property": "orbital make-up of the electronic states", "method": {"name": "r²SCAN, with Löwdin's projections of the states", "program": "our DFT code", "known_error": "In our tests on 61 crystals, our DFT code and VASP agreed within 0.05 eV on a centre and 1 point on a share nine times in ten, but another choice of orbitals often changes a share by 10 to 60% of itself, and typically moves a centre by 0.1 eV, or by 0.3 for an early metal's d and 0.7 for a metal's p."}, "notes": ["Our DFT code projects the states on free atoms' orbitals, made orthogonal by Löwdin's method, and our own script averages over energy, so counts and shares are approximate.", "A shell's centre is the mean energy of the middle 80% of its filled states, over all its element's atoms, and its marks are the means around their 10% and 90% points. Its count includes its share of the bonds, so a formally empty shell has one too.", "Energies are from the Fermi level, and states are counted down to −12 eV, or −17 for Ga 4s, Ga 4p and Al 3p. A shell may have gaps between its marks, so its centre is a mean and needn't be a level. Weight in a distant band can pull a mark far out, and the centre too.", "Densities of states are of both spins, and are converged to about 5%, except beside narrow peaks and in dips. Those at the Fermi level are averaged over about 0.1 eV, so beside a steep edge they take in its tail.", "The rest of the states lies in shells that aren't named, such as most elements' outer s, or in no orbital, as between the atoms. Most metals' empty p shells aren't projected on, so their neighbours' counts and shares take in part of that weight."], "structure": {"cell": {"a": 4.061, "c": 4.976}, "sites": [["Ni", "1a", 0, 0, 0], ["Ni", "2d", "1/3", "2/3", 0.3293], ["Ga", "2d", "1/3", "2/3", 0.8275], ["Al", "1b", 0, 0, 0.5]], "relaxed_in": "r²SCAN", "starting_structure": "a calculated one from the Alexandria database"}, "values": {"filled_shells": {"Ni 3d": {"electrons_per_atom": 8.9, "centre_eV": -2.26, "lower_mark_eV": -4.0, "upper_mark_eV": -1.0}, "Ga 4s": {"electrons_per_atom": 1.1, "centre_eV": -7.95, "lower_mark_eV": -10.9, "upper_mark_eV": -4.4}, "Ga 4p": {"electrons_per_atom": 2.5, "centre_eV": -4.71, "lower_mark_eV": -9.0, "upper_mark_eV": -1.4}, "Al 3p": {"electrons_per_atom": 2.3, "centre_eV": -4.83, "lower_mark_eV": -9.5, "upper_mark_eV": -1.3}}, "states_at_the_fermi_level_per_eV_per_atom": 0.41, "mean_states_per_eV_per_atom_in_ranges_from_the_fermi_level": {"−1.5 to 0 eV": 0.57, "−0.3 to 0 eV": 0.48, "0 to 0.3 eV": 0.36, "0 to 1.5 eV": 0.25}, "shares_at_the_fermi_level_percent": {"Ni 3d": 59, "Ga 4p": 19, "Al 3p": 9, "Ga 4s": 4, "the rest": 8}, "states_at_the_fermi_level_per_eV_per_atom_of_its_element": {"Ni 3d": 0.49, "Ga 4s": 0.048, "Ga 4p": 0.24, "Al 3p": 0.22}}, "ground_state": {"method": "r²SCAN", "program": "our DFT code", "energy_above_hull_meV_per_atom": 24, "magnetic_order": "none"}, "notes_on_the_results": {"notes": ["Within 1.5 eV of the Fermi level the density of states, per eV and atom and averaged over about 0.1 eV, is highest (1.38) at the lower end of that range. Within 1.5 eV of the Fermi level it is lowest (0.15) at the upper end of that range."]}, "run_times": {"this_property": ["Our DFT code, r²SCAN single point with density of states (6 atoms, 700 k-points, 4,693-point k-mesh for the density of states): 12 s on 16 vCPUs (AMD EPYC)."]}}